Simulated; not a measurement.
{"formula": "Eu3Zn2Sb3O14", "space_group": "R-3m", "property": "effective masses", "method": {"name": "r²SCAN without spin–orbit coupling or phonons, as the bare bands' conductivity masses, averaged over each edge's carriers at 300 K", "program": "The DFT code and BoltzTraP2 26.3.1"}, "notes": ["A carrier's mass is the harmonic mean over directions.", "The distance to the next band is the least at one k-point, among the states within 0.1 eV of the edge.", "A density-of-states mass is that of one band with both spins which would hold as many carriers.", "Spin–orbit coupling on its heavy atoms can change the masses markedly.", "The moments are held in their order, which a real crystal may have lost at 300 K. Another order, even of nearly the same energy, can halve or double a heavy mass.", "Coordinates of k are in the reciprocal axes of the conventional cell.", "The remaining notes are on the crystal's structure and ground state.", "r²SCAN puts Eu's filled 4f levels too high, which narrows the gap of a compound of divalent Eu or closes it, and its volume can be 5% too small. It also binds trivalent Eu too weakly, by about 0.6 eV for each Eu atom beyond its usual error, in our test against measurement.", "Beside the open 4f shell of trivalent Ce, Eu or Yb, the gap in r²SCAN usually opens at the 4f levels, and was 4 to 8 times too narrow in our tests on five oxides.", "r²SCAN can choose the wrong magnetic order, or give one to a crystal that really has none."], "caution": "Some of these results are doubtful; see the notes after them.", "values": {"electron_mass_mₑ": 8.2, "electron_masses_by_direction_mₑ": {"in the ab plane": 10, "along c": 5.8}, "electron_density_of_states_mass_mₑ": 5.7, "effective_density_of_conduction_states_at_300_K_per_cm3": 3.4e+20, "conduction_bottom_at": "Γ", "distance_to_the_next_conduction_band_of_its_spin_eV": 0.02, "distance_to_the_conduction_bottom_of_the_other_spin_eV": 2.33, "hole_mass_mₑ": 3.8, "hole_masses_by_direction_mₑ": {"in the ab plane": 3.1, "along c": 6.9}, "hole_density_of_states_mass_mₑ": 3.6, "effective_density_of_valence_states_at_300_K_per_cm3": 1.7e+20, "valence_top_at": "zone-boundary point k = (0, 0, 1.5)", "distance_to_the_next_valence_band_of_its_spin_eV": 0.0, "distance_to_the_valence_top_of_the_other_spin_eV": 0.3}, "structure": {"cell": {"a": 7.431, "c": 17.205}, "sites": [["Eu", "9d", 0.5, 0, 0.5], ["Zn", "3a", 0, 0, 0], ["Zn", "3b", 0, 0, 0.5], ["Sb", "9e", 0.5, 0, 0], ["O", "6c", 0, 0, 0.1111], ["O", "18h", 0.132, 0.868, 0.6878], ["O", "18h", 0.1469, 0.8531, 0.445]], "relaxed_in": "r²SCAN", "starting_structure": "a guess, made by putting other elements into another crystal's structure, and relaxing or resizing it with learned potentials"}, "ground_state": {"method": "r²SCAN", "program": "dft", "energy_above_hull_meV_per_atom": 0, "magnetic_order": "ferromagnetic", "kind_of_order_is_decided_in_this_method": false}, "notes_on_the_results": {"notes": ["Two bands of one spin meet at the valence top, to within 5 meV.", "HSE06 puts the valence top at Γ, so the holes' masses may differ from these.", "The gap of these bands, 0.47 eV, is well under HSE06's, 3.07, so their edges may be other states than the real ones, or have other shapes.", "The remaining notes are on the crystal's structure and ground state.", "Its Eu has a moment of about 6 μB, which marks it as trivalent, or nearly so. The real trivalent ion has no moment in its ground state, since its orbital moment, which is left out here, cancels its spin. r²SCAN also puts its one empty majority-spin 4f level at or just above the Fermi level, which closes any real gap or makes it far too narrow.", "The magnetic order is undecided, since the lowest states are too close to rank with confidence.", "The gap depends on the order: in r²SCAN and on the same k-points, another state, with opposed spins and no net moment, has a gap that is 0.10 eV wider."], "on_the_method": {"known_error": "We have no test on magnets or on bands as narrow as its electrons' and holes', whose masses depend strongly on the functional, and whose real carriers often hop as small polarons."}}, "run_times": {"this_property": ["r²SCAN single point with band energies, 5 runs (22 atoms, 196 k-points, spin-polarised): from 29 s (bands at 32 k-points) to 3.4 min (bands at 320 k-points) on 16 vCPUs (Intel Xeon), summing to 7.7 min.", "BoltzTraP2, band interpolation and Boltzmann transport (22 atoms, 11 bands, 202 irreducible k-points): 6 s on 4 vCPUs (AMD EPYC).", "Together these used 2.1 vCPU-hours."]}}